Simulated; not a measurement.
{"formula": "K2Sc2ZrS6", "space_group": "C2/m", "property": "refractive index and optical absorption", "method": {"name": "r²SCAN+rVV10 by independent particles, moved to HSE06's gap, without excitons, local fields, phonons or spin–orbit coupling", "program": "dft", "known_error": "In our tests on 54 crystals with direct gaps over 1.2 eV, it missed the refractive index measured below the gap by 3% on average, while Abbe numbers were about a quarter too high, and absorption near the edge was often only half the measured."}, "notes": ["The onsets share the error of HSE06's gap. In our tests on 150 semiconductors to which it gave 1 to 4 eV, HSE06 missed the measured gap by 0.3 eV on average, and was up to about 1 eV too narrow in ionic ones.", "Coordinates of k are in the reciprocal axes of the conventional cell.", "The remaining notes are on the crystal's structure and ground state.", "The gap in r²SCAN+rVV10 is typically 20 to 30% too narrow, by our tests."], "caution": "Some of these results are doubtful; see the notes after them.", "values": {"refractive_index_at_long_wavelengths": 2.34, "electronic_permittivity": 5.47, "refractive_index_at_589_nm": 2.52, "refractive_index_at_589_nm_by_polarisation": {"perpendicular to the ab plane": 2.3, "along a": 2.62, "along b": 2.62}, "birefringence_at_long_wavelengths": 0.224, "birefringence_at_589_nm": 0.318, "abbe_number": null, "onset_of_direct_absorption_at_1_per_μm_eV": 3.2, "onset_above_band_gap_eV": 0.74, "onset_of_direct_absorption_at_10_per_μm_eV": 3.27, "direct_absorption_at_589_nm_per_μm": 0, "efficiency_of_an_ideal_solar_cell_0.5_μm_thick_by_direct_absorption_percent": 2.1}, "structure": {"cell": {"a": 6.477, "b": 11.212, "c": 7.714, "beta": 106.37}, "sites": [["K", "4g", 0, 0.1674, 0], ["Sc", "4h", 0, 0.3332, 0.5], ["Zr", "2c", 0, 0, 0.5], ["S", "4i", 0.2674, 0, 0.308], ["S", "8j", 0.2305, 0.1653, 0.6923]], "relaxed_in": "r²SCAN+rVV10", "starting_structure": "a calculated one from the Alexandria database"}, "ground_state": {"method": "r²SCAN+rVV10", "program": "dft", "energy_above_hull_meV_per_atom": 0, "magnetic_order": "none"}, "notes_on_the_results": {"notes": ["Every transition is moved up by 0.67 eV, which makes the least direct gap 3.08 eV, as in HSE06. The band gap in HSE06 is 2.46 eV, and without phonons nothing is absorbed between the two.", "The transition across r²SCAN+rVV10's least direct gap, at a point near k = (0, 0.86, 0), is forbidden or nearly so: its Kane energy 2|p|²/m is under 0.01 eV. The first transition at that point whose mean Kane energy is 1 eV or more lies 0.65 eV higher.", "Some polarisation reaches 1 per μm at 3.19 eV, and at 3.40 eV all of them do, a spread of 0.20 eV. The first polarisation lies along a and the last perpendicular to the ab plane, 89° apart.", "Up to 10 eV, the mean ε₂, smoothed by 0.1 eV, has peaks of 10 at 3.8 eV, 8.4 at 5.9 eV, 3.9 at 8.4 eV and 4.5 at 9.3 eV.", "The mean index rises by 0.1744 from 656 to 486 nm, for an Abbe number of 8.7, which doesn't count, since with phonons the crystal would absorb some of that light across its indirect gap.", "Sunlight (AM1.5G) offers 6.7 mA/cm² above the band gap of 2.46 eV, of which a film 500 nm thick on a mirror, with no reflection at its front, absorbs 1.1 by direct transitions. With only the radiative loss of a perfect absorber with that gap, a film's efficiency would be 2.1%. With so indirect a gap a real film also absorbs with a phonon's help, as silicon does, and could be far more efficient."]}, "run_times": {"this_property": ["HSE06 single point with band energies (11 atoms, 36 k-points, bands at 6 k-points): 26 s on 16 vCPUs (Intel Xeon).", "r²SCAN+rVV10 single point with independent-particle optics (11 atoms, 63 k-points, 109 bands, k·p interpolation between the k-points): 33 s on 4 vCPUs (AMD EPYC).", "r²SCAN+rVV10 single point with independent-particle optics (11 atoms, 63 k-points, 1 k-point for the optics, 35 empty bands): 28 s on 4 vCPUs (Intel Xeon).", "Together these used 11 vCPU-minutes."]}}